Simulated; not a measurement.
{"formula": "Y5Co5Ga", "space_group": "Cmcm", "property": "orbital make-up of the electronic states", "method": {"name": "r²SCAN, with Löwdin's projections of the states", "program": "our DFT code", "known_error": "In our tests on 61 crystals, our DFT code and VASP agreed within 0.05 eV on a centre and 1 point on a share nine times in ten, but another choice of orbitals often changes a share by 10 to 60% of itself, and typically moves a centre by 0.1 eV, or by 0.3 for an early metal's d and 0.7 for a metal's p."}, "notes": ["Our DFT code projects the states on free atoms' orbitals, made orthogonal by Löwdin's method, and our own script averages over energy, so counts and shares are approximate.", "A shell's centre is the mean energy of the middle 80% of its filled states, over all its element's atoms, and its marks are the means around their 10% and 90% points. Its count includes its share of the bonds, so a formally empty shell has one too.", "Energies are from the Fermi level, and states are counted down to −12 eV, or −17 for Y 4d, Ga 4s and Ga 4p. A shell may have gaps between its marks, so its centre is a mean and needn't be a level. Weight in a distant band can pull a mark far out, and the centre too.", "Densities of states are of both spins, and are converged to about 5%, except beside narrow peaks and in dips. Those at the Fermi level are averaged over about 0.1 eV, so beside a steep edge they take in its tail.", "The rest of the states lies in shells that aren't named, such as most elements' outer s, or in no orbital, as between the atoms. Most metals' empty p shells aren't projected on, so their neighbours' counts and shares take in part of that weight.", "The d shell of Y is wide enough to take in part of the neighbours' states, so its weight in the filled states and at the Fermi level can be too high.", "The remaining notes are on the crystal's structure and ground state.", "r²SCAN puts the magnetic metals Cr, Fe and Co too low in energy beside many of their compounds, so one that has been made can seem unstable, most of all where that element is among its competing phases.", "r²SCAN can give a metal moments that are too large, or that the real one lacks, and can choose the wrong order."], "structure": {"cell": {"a": 4.232, "b": 10.272, "c": 20.062}, "sites": [["Y", "4c", 0, 0.269, 0.25], ["Y", "8f", 0, -0.0168, 0.1547], ["Y", "8f", 0, 0.2734, 0.0662], ["Co", "4c", 0, 0.5744, 0.25], ["Co", "8f", 0, 0.3234, 0.6519], ["Co", "8f", 0, 0.4348, 0.5536], ["Ga", "4a", 0, 0, 0]], "relaxed_in": "r²SCAN", "starting_structure": "a measured one from the Crystallography Open Database"}, "values": {"filled_shells": {"Y 4d": {"electrons_per_atom": 2.1, "centre_eV": -1.95, "lower_mark_eV": -4.0, "upper_mark_eV": -0.4}, "Co 3d": {"electrons_per_atom": 7.8, "centre_eV": -2.17, "lower_mark_eV": -3.6, "upper_mark_eV": -0.8}, "Ga 4s": {"electrons_per_atom": 1.2, "centre_eV": -6.98, "lower_mark_eV": -8.0, "upper_mark_eV": -3.2}, "Ga 4p": {"electrons_per_atom": 2.6, "centre_eV": -2.62, "lower_mark_eV": -4.7, "upper_mark_eV": -0.5}}, "states_at_the_fermi_level_per_eV_per_atom": 0.61, "mean_states_per_eV_per_atom_in_ranges_from_the_fermi_level": {"−1.5 to 0 eV": 0.98, "−0.3 to 0 eV": 0.65, "0 to 0.3 eV": 0.71, "0 to 1.5 eV": 1.09}, "shares_at_the_fermi_level_percent": {"Y 4d": 40, "Co 3d": 37, "Ga 4p": 7, "the rest": 16}, "states_at_the_fermi_level_per_eV_per_atom_of_its_element": {"Y 4d": 0.53, "Co 3d": 0.49, "Ga 4s": 0.017, "Ga 4p": 0.48}}, "ground_state": {"method": "r²SCAN", "program": "our DFT code", "energy_above_hull_meV_per_atom": 51, "magnetic_order": "antiferromagnetic"}, "notes_on_the_results": {"notes": ["Within 1.5 eV of the Fermi level the density of states, per eV and atom and averaged over about 0.1 eV, is highest (1.59) at −0.85 eV. Within 1.5 eV of the Fermi level it is lowest (0.49) at −0.35 eV."]}, "run_times": {"this_property": ["Our DFT code, r²SCAN single point with density of states (44 atoms, 108 k-points, 448-point k-mesh for the density of states, spin-polarised): 20 min on 16 vCPUs (AMD EPYC)."]}}